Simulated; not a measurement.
{"formula": "InTa3O9", "space_group": "P2_1/m", "property": "surface energy and band edges", "of": {"face": "(1 0 2)", "termination": "2 O, with O at 0.18 Å beneath it as cut"}, "method": {"name": "r²SCAN on a slab, with HSE06 for the band edges that are marked so", "program": "dft", "known_error": "In our tests on ten faces, ionisation energies were on average 0.4 eV off in HSE06 and 0.8 in r²SCAN, and up to 1.1 and 1.7 too low (MgO), and seven faces' affinities 0.3 and 0.4 eV off on average, and up to 0.9 and 1.2; the surface energy is untested."}, "notes": ["The band edges are the crystal's own, and leave out the face's states in the gap.", "The cut breaks 8.1 Ta–O (1.98 to 2.18 Å) and 6.1 In–O (2.27 to 2.45 Å) bonds per nm², for the two new faces together.", "The slab is bare and stoichiometric. A learned potential (PET-OMat) chose its cut and starting positions, from which r²SCAN relaxed it, with its middle held. A reconstruction may have been missed.", "The values leave out spin–orbit coupling.", "The remaining notes are on the crystal's structure and ground state.", "In a wide-gap oxide of Ti, V, Nb, Ta, Mo or W, the gap in r²SCAN is typically 0 to 15% below the measured edge of absorption, by our tests."], "caution": "Some of these results are doubtful; see the notes after them.", "values": {"surface_energy_J_per_m2": 0.91, "ionisation_energy_eV": 7.45, "electron_affinity_eV": 3.96, "ionisation_energy_hse06_eV": 8.16, "electron_affinity_hse06_eV": 3.66, "gap_at_face_eV": 2.63, "filled_surface_states_above_valence_top_eV": 0.59, "empty_surface_states_below_conduction_bottom_eV": 0.27, "tensile_surface_stress_averaged_over_directions_N_per_m": 0.9, "outer_atoms_move_out_from_slab_middle_A": {"O": -0.45}}, "structure": {"cell": {"a": 5.126, "b": 7.393, "c": 8.279, "beta": 91.99}, "sites": [["In", "2e", 0.0268, 0.25, 0.4411], ["Ta", "2a", 0, 0, 0], ["Ta", "4f", 0.474, 0.0078, 0.6964], ["O", "2e", 0.1083, 0.25, 0.9766], ["O", "2e", 0.3244, 0.25, 0.6502], ["O", "2e", 0.3955, 0.25, 0.3177], ["O", "4f", 0.15, 0.5691, 0.7854], ["O", "4f", 0.2552, 0.5527, 0.4718], ["O", "4f", 0.3287, 0.5601, 0.1204]], "relaxed_in": "r²SCAN", "starting_structure": "a calculated one from the Materials Project", "slab": {"atoms": 156, "thickness_A": 19.0, "surface_cell": {"a": 7.39, "b": 13.4, "gamma": 90.0}}}, "ground_state": {"method": "r²SCAN", "program": "dft", "energy_above_hull_meV_per_atom": 55, "magnetic_order": "none"}, "notes_on_the_results": {"notes": ["Relaxing moves O atoms by up to 1.3 Å, so the values are of a face that has rearranged, and may no longer end as it was cut.", "The surface stress isn't converged with thickness: a thinner slab gives 2.6 N/m.", "The remaining notes are on the crystal's structure and ground state.", "Learned potentials relaxed some other structures of this formula and put them higher, and DFT didn't calculate them, so one may still be lower."]}, "run_times": {"this_property": ["The learned potential PET-OMat, first guess at the structure, which DFT may not use (26 atoms): 11 s on 4 vCPUs (Intel Xeon).", "The learned potential PET-OMat, screening and relaxations of candidate slabs, 4 runs: from 4.7 min (at most 128 atoms, 1 face) to 16 min (at most 128 atoms, 13 faces) on 16 vCPUs, summing to 34 min.", "r²SCAN relaxation in a fixed cell, 5 runs (cell with vacuum): from 38 s (78 atoms, 12 k-points, 6 steps) to 3.8 min (156 atoms, 6 k-points, 8 steps) on 16 vCPUs, summing to 11 min.", "r²SCAN relaxation in a fixed cell (52 atoms, 12 k-points, cell with vacuum, 11 steps): 88 s on 4 vCPUs (Intel Xeon 6975P-C).", "r²SCAN single point, 7 runs: from 6 s (26 atoms, 36 k-points) to 1.9 min (104 atoms, 6 k-points, cell with vacuum) on 4 vCPUs, summing to 5.2 min.", "r²SCAN single point, 5 runs (cell with vacuum): from 30 s (78 atoms, 12 k-points) to 1.9 min (156 atoms, 6 k-points) on 16 vCPUs (Intel Xeon), summing to 5.0 min.", "r²SCAN single point with band energies, 3 runs (cell with vacuum): from 72 s (78 atoms, 12 k-points, bands at 22 k-points) to 3.5 min (156 atoms, 6 k-points, bands at 14 k-points) on 16 vCPUs (Intel Xeon), summing to 7.4 min.", "r²SCAN single point with band energies, 2 runs (26 atoms, bands at 1 k-point): 17 s (24 k-points) and 20 s (36 k-points) on 4 vCPUs (Intel Xeon).", "HSE06 single point with band energies (26 atoms, 24 k-points, bands at 5 k-points): 44 s on 16 vCPUs (AMD EPYC).", "HSE06 single point, 3 runs (cell with vacuum): from 94 s to 2.0 min (both of those: 104 atoms, 2 k-points) on 16 vCPUs, summing to 5.2 min.", "Together these used 17 vCPU-hours.", "These runs were for 3 cuts of its faces together."]}}